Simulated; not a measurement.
{"formula": "TiPdAs", "space_group": "Pnma", "property": "plasma frequency and Fermi velocity", "method": {"name": "r²SCAN", "program": "The DFT code and BoltzTraP2 26.3.1", "known_error": "In our tests on 28 metals, its plasma frequencies missed the measured ones by 13% in the median and were mostly too high, most of all in the magnets Fe and FeSn, at 1.7 and 2.6 times the measured."}, "notes": ["BoltzTraP2 interpolated the bands from 1288 irreducible k-points. The sums over the Fermi surface are at 300 K, without spin–orbit coupling. The plasma frequency is Drude's, unscreened. All electrons are taken to have one mean free path λ, which isn't calculated. Correlations that make electrons heavier are left out.", "These are the figures of the magnetic order that is given, and can change much with that order.", "The remaining notes are on the crystal's structure and ground state.", "r²SCAN can give a metal moments that are too large, or that the real one lacks, and can choose the wrong order."], "caution": "The crystal's structure or ground state is in some doubt; see the notes after the results.", "structure": {"cell": {"a": 6.36, "b": 3.9, "c": 7.599}, "sites": [["Ti", "4c", 0.0374, 0.25, 0.1782], ["Pd", "4c", 0.1415, 0.25, 0.5629], ["As", "4c", 0.2378, 0.25, 0.8766]], "relaxed_in": "r²SCAN", "starting_structure": "a calculated one from the Alexandria database"}, "values": {"plasma_frequency_eV": 1.61, "rms_fermi_velocity_1e5_m_per_s": 2.36, "resistivity_times_mean_free_path_1e-16_ohm_m2": 48.0, "lowest_plasma_frequency_eV": 1.55, "highest_plasma_frequency_eV": 1.72, "resistivity_times_mean_free_path_along_best_axis_1e-16_ohm_m2": 41.3, "resistivity_times_mean_free_path_along_worst_axis_1e-16_ohm_m2": 56.9, "spin_polarisation_of_current_percent": 21}, "ground_state": {"method": "r²SCAN", "program": "dft", "energy_above_hull_meV_per_atom": 36, "magnetic_order": "ferromagnetic"}, "notes_on_the_results": {"notes": ["The plasma frequency is 1.72 eV along b, 1.56 along c and 1.55 along a, with a root mean square of 1.61.", "The resistivity times λ is 41.3 × 10⁻¹⁶ Ω m² along b, 48.3 along c and 56.9 along a, with a harmonic mean of 48.0.", "The mean plasma frequency is 1.25 eV for the majority spin and 1.01 eV for the minority spin, which add in squares. In these sums the two spins have 0.21 and 0.07 states per eV and atom, with root-mean-square velocities of 2.13 and 2.92 × 10⁵ m/s. With one relaxation time, the current's spin polarisation is 21%, in favour of the majority spin.", "The remaining notes are on the crystal's structure and ground state.", "Learned potentials relaxed some other structures of this formula and put them higher, and DFT didn't calculate them, so one may still be lower."]}, "run_times": {"this_property": ["r²SCAN single point with band energies, 9 runs (12 atoms, 512 k-points, spin-polarised): from 23 s (bands at 84 k-points) to 74 s (bands at 320 k-points) on 16 vCPUs (AMD EPYC), summing to 7.1 min.", "BoltzTraP2, band interpolation and Boltzmann transport, 4 runs (12 atoms, 13 bands): from 6 s (84 irreducible k-points) to 13 s (1,288 irreducible k-points) on 4 vCPUs (AMD EPYC), summing to 31 s.", "Together these used 1.9 vCPU-hours."]}}